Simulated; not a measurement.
{"formula": "SnSe2", "space_group": "R-3m", "property": "Seebeck coefficient against doping and temperature", "of": {"carriers": "electrons"}, "method": {"name": "Boltzmann equation at a constant relaxation time, on HSE06's bands with spin–orbit coupling, as our own script fitted them to its levels and r²SCAN's", "program": "The DFT code and BoltzTraP2 26.3.1", "known_error": "In our tests on 16 doped crystals with gaps under 1 eV in r²SCAN, it missed 66 measured coefficients by 20 μV/K in the median, and nine in ten by under 70."}, "notes": ["BoltzTraP2 interpolated the bands from 523 k-points that symmetry leaves distinct, and misses further points near the edges by about 1 meV.", "Each mass is that of one parabolic band with as many electrons and the same conductivity or Seebeck coefficient. Those are of the electrons alone, and count the undoped crystal's own among them.", "The values without an axis are for grains of all orientations side by side.", "While one sign of carrier conducts, the coefficient depends on how the relaxation time changes with energy, and not on its length. The second set of values has scattering in proportion to the density of states, which in doped crystals missed measurements by more, nearly always falling short, and sometimes had the wrong sign.", "The highest power factor is sought among the dopings of 10¹⁷ to 10²¹ per cm³ that give the coefficient the carriers' own sign, and leave the Fermi level within 0.5 eV of the gap.", "Doping only moves the Fermi level in the static crystal's bands, which is crude at 10²¹ per cm³. Phonon drag and polarons are left out, and whether the crystal can be so doped or so heated isn't calculated."], "caution": "Some of these results are doubtful; see the notes after them.", "structure": {"cell": {"a": 3.824, "c": 19.029}, "sites": [["Sn", "3a", 0, 0, 0], ["Se", "6c", 0, 0, 0.2506]], "relaxed_in": "r²SCAN+rVV10", "starting_structure": "a calculated one from the Alexandria database"}, "values": {"net_doping_per_cm3": [1e+18, 1e+19, 1e+20, 1e+21], "seebeck_coefficient_microvolt_per_K": {"300 K": [-458, -264, -99, -24], "600 K": [-548, -351, -167, -48], "900 K": [-422, -400, -214, -71]}, "seebeck_coefficient_with_scattering_by_density_of_states_microvolt_per_K": {"300 K": [-409, -218, -68, -10], "600 K": [-499, -303, -125, -21], "900 K": [-508, -353, -166, -34]}, "seebeck_coefficient_by_axis_microvolt_per_K": {"a": {"300 K": [-458, -264, -99, -25], "600 K": [-548, -352, -167, -49], "900 K": [-440, -402, -215, -73]}, "c": {"300 K": [-457, -263, -98, -22], "600 K": [-546, -349, -165, -43], "900 K": [-369, -395, -210, -63]}}, "conductivity_over_relaxation_time_1e18_per_ohm_m_s": {"300 K": [0.084, 0.84, 8.2, 69], "600 K": [0.082, 0.82, 8.0, 69], "900 K": [0.13, 0.8, 7.8, 67]}, "conductivity_over_relaxation_time_by_axis_1e18_per_ohm_m_s": {"a": {"300 K": [0.096, 0.95, 9.3, 81], "600 K": [0.093, 0.93, 9.1, 80], "900 K": [0.15, 0.91, 8.9, 79]}, "c": {"300 K": [0.062, 0.62, 6.0, 47], "600 K": [0.059, 0.59, 5.8, 47], "900 K": [0.097, 0.57, 5.5, 45]}}, "undoped_seebeck_coefficient_microvolt_per_K": {"600 K": -336, "900 K": -244}, "undoped_seebeck_coefficient_with_scattering_by_density_of_states_microvolt_per_K": {"600 K": -797, "900 K": -539}, "undoped_seebeck_coefficient_by_axis_microvolt_per_K": {"a": {"600 K": -381, "900 K": -282}, "c": {"600 K": -211, "900 K": -140}}, "undoped_conductivity_over_relaxation_time_1e18_per_ohm_m_s": {"600 K": 0.0023, "900 K": 0.09}, "undoped_conductivity_over_relaxation_time_by_axis_1e18_per_ohm_m_s": {"a": {"600 K": 0.0026, "900 K": 0.099}, "c": {"600 K": 0.0019, "900 K": 0.071}}, "undoped_carriers_of_each_sign_per_cm3": {"600 K": 2.1e+16, "900 K": 8.4e+17}, "fermi_level_above_the_conduction_band_bottom_eV": {"300 K": [-0.07, -0.01, 0.1, 0.43], "600 K": [-0.2, -0.08, 0.07, 0.43], "900 K": [-0.32, -0.17, 0.04, 0.42]}, "conductivity_mass_in_electron_masses": {"300 K": [0.33, 0.34, 0.34, 0.41], "600 K": [0.34, 0.35, 0.35, 0.41], "900 K": [0.36, 0.36, 0.36, 0.42]}, "seebeck_mass_in_electron_masses": {"300 K": [0.76, 0.76, 0.76, 0.8], "600 K": [0.76, 0.76, 0.77, 0.8], "900 K": [0.77, 0.77, 0.78, 0.81]}, "highest_power_factor_over_relaxation_time_1e10_W_per_m_K2_s": {"300 K": 8.3, "600 K": 23, "900 K": 41}, "doping_at_that_power_factor_per_cm3": {"300 K": 5e+19, "600 K": 2e+20, "900 K": 3e+20}, "seebeck_coefficient_at_that_power_factor_microvolt_per_K": {"300 K": -136, "600 K": -135, "900 K": -136}, "gap_of_these_bands_eV": 0.95}, "ground_state": {"method": "r²SCAN+rVV10", "program": "dft", "energy_above_hull_meV_per_atom": 6, "magnetic_order": "none"}, "notes_on_the_results": {"notes": ["The bands are r²SCAN's, corrected by a fit to HSE06's own levels at 62 k-points. Near the edges the fit misses a point that is left out of it by about 7 meV, on average.", "The bands have a gap of 0.95 eV, against a gap of 0.59 eV in r²SCAN with spin–orbit coupling.", "Within 0.3 eV of their bottom, the conduction bands have minima at the zone-boundary point k = (0, 0.5, 1) (3 valleys). Here k is in the reciprocal axes of the conventional cell. Valleys with a barrier of under 15 meV between them count as one.", "The undoped crystal's own electrons and holes change the coefficient by 10 μV/K or more up to 10¹⁸ per cm³ at 900 K, and the second set's often at heavier doping and lower temperature too. Those values hang on the gap, and on giving electrons and holes the same relaxation time.", "The undoped values hang on the gap, and the coefficient above all on the assumption that electrons and holes have the same relaxation time. At 600 K they hold only for a perfect crystal, since a real one's defects can outnumber so few carriers. At 600 K the coefficient can be tens of μV/K off, since the sums count no state over 18 kT from the Fermi level. At 300 K the gap is too wide for the sums to give them.", "The remaining notes are on the crystal's structure and ground state.", "The crystal's relaxation began in space group C2/m with 3 atoms in the primitive cell, and ended within 0.03 Å of the higher symmetry of space group R-3m.", "The crystal lies 6 meV per atom above another structure of this formula, a measured one (COD 1548807) in space group P-3m1.", "At its size, the gap in r²SCAN+rVV10 is typically 20 to 40% too narrow, by our tests, and can be under half the real one."]}, "run_times": {"this_property": ["r²SCAN single point, 2 runs (3 atoms): 5 s (108 k-points) and 6 s (500 k-points) on 4 vCPUs (AMD EPYC).", "r²SCAN single point with band energies, 2 runs (3 atoms, 256 k-points): 5 s (bands at 24 k-points) and 8 s (bands at 155 k-points) on 4 vCPUs (AMD EPYC).", "r²SCAN+SOC single point with band energies, 4 runs (3 atoms, 256 k-points): from 9 s (bands at 8 k-points) to 13 s (bands at 58 k-points) on 4 vCPUs (AMD EPYC), summing to 44 s.", "r²SCAN+SOC single point with band energies, 2 runs (3 atoms, 256 k-points): 11 s (bands at 248 k-points) and 13 s (bands at 257 k-points) on 16 vCPUs (AMD EPYC).", "Gaussian-process model of a hybrid's correction to the bands, 3 runs: 2 s each on 4 vCPUs (AMD EPYC), summing to 6 s.", "HSE06+SOC single point with band energies, 2 runs (3 atoms, 108 k-points, light settings): 51 s (bands at 20 k-points) and 52 s (bands at 26 k-points) on 16 vCPUs (AMD EPYC).", "BoltzTraP2, band interpolation and Boltzmann transport (3 atoms, 6 bands, 523 irreducible k-points): 8 s on 4 vCPUs (AMD EPYC).", "BoltzTraP2, band interpolation and search for valleys (3 atoms, 6 bands, 523 irreducible k-points): 6 s on 4 vCPUs (AMD EPYC).", "Together these used 40 vCPU-minutes."]}}